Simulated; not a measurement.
{"material": "amorphous SiO₂/largely crystalline HfO₂ with an oxide layer of 50% La and 50% Pa", "family": "dipole layers between amorphous silica and largely crystalline hafnia", "design": {"dopant": "La", "codopant": "Pa", "share": 50}, "added_cations_1e14_per_cm2": {"La": 3.63, "Pa": 3.63}, "method": "Learned potentials made this structure. NEP89 quenched the two films, and PET-MAD relaxed them, and then, with every mass set to 25 u, melted the middle of the stack at 5000 K, held it at 3200 K for 4.5 ps, cooled it to 1400 K in 9 ps and then to 100 K, and relaxed it. r²SCAN at 500 eV (PAW, Γ point, dipole correction) then relaxed it for up to 12 steps, towards 0.12 eV/Å. Atoms tagged 0 stayed where the potentials put them, and those tagged 2 moved as one body. The undoped stacks' and crystalline oxides' values were calculated beforehand in the DFT code, with the same PAW files. A threshold shift is the vacuum step of a blank, which is the same stack with a layer of HfO₂, less this stack's.", "check_against_measurements": "This method missed its check: for six elements, differences between mean shifts were 0.32 V off, where 0.25 was allowed and predicting no change gives 0.44. That supports a large change's direction, and not its size. The other quantities are unchecked. No measured shift was compared for Pa.", "limits": "There is no silicon channel, gate metal or fixed charge, and the layer was put at the interface by hand. The potentials have no explicit long-range electrostatics. PET-MAD's energies favour large dipoles more than r²SCAN's do, so it probably exaggerates differences between layers. The slab's free faces can set its gap. The melt's height is fixed by an assumed volume for each oxide, which the added thickness mostly repeats.", "note": "This is one small glass. Its step scatters from glass to glass by 0.6 to 1.2 V, depending on the layer, so only the mean of many is a prediction. A state's shares are as the DFT code divides it among the atoms, and another division would give other shares.", "zero_of_the_shifts": "The blank only adds HfO₂ to HfO₂, which should shift nothing, yet its vacuum step lies 0.26 ± 0.05 V from that of the stack with no layer, for an unknown cause. So the zero of these shifts is unsure by about that much, and those from the blank were mostly more negative than the measured ones.", "threshold_shift_of_all_cells_V": {"mean": -0.387, "standard_error": 0.07, "cells": 128, "mean_from_the_stack_with_no_layer": -0.122}, "r2SCAN": {"vacuum_step_hafnia_less_silica_eV": -0.972, "slab_gap_eV": 3.099, "highest_filled_state_shares": {"O": 0.93, "Si": 0.02, "Hf": 0.01, "La": 0.03, "Pa": 0.01}, "lowest_empty_state_shares": {"O": 0.12, "Si": 0.0, "Hf": 0.01, "La": 0.0, "Pa": 0.87}, "threshold_shift_V": -0.393, "largest_force_left_eV_per_angstrom": 0.106, "dopants": {"La": {"effective_coordination_number": 5.4, "oxygen_bond_angstrom": 2.407, "share_of_its_oxygens_on_Si": 0.64, "share_of_its_oxygens_on_Hf": 0.36}, "Pa": {"effective_coordination_number": 5.9, "oxygen_bond_angstrom": 2.209, "share_of_its_oxygens_on_Si": 0.33, "share_of_its_oxygens_on_Hf": 0.67}}, "Si_O_Si_bridges": 39, "oxygens_on_one_Si": 18, "O_O_bonds": 0}, "structure_from_the_learned_potentials": {"cell_angstrom": [10.5, 10.5, 30.0], "elements": "O O O O O Si Si O Si Si Si Si O O O O O O Si O O O Si O Si Si O Si Si O O O O O O Si O O O O Si O O O O Si Si Si O O O Si Si Si O O O O O O O Si O O O Si O O Si Si O O Hf O O O Hf Hf O O O O Hf O O Hf O O Hf O Hf O O O Hf O O O O O Hf Hf O O O O O O O Hf O O O O O O O Hf Hf Hf Hf O O O O O Hf O O Hf Hf O O Hf Hf O O Hf Hf O Hf Hf O O O O O O O O La O O O Pa O O Pa O La O La Pa O La O Pa O", "tags": "000111011101001011000011101100111010001100010100101011000010011110001111122112112121112111222211122221122222211211121122211122222212112112111221111111111111111111111111", "positions_angstrom": [[0.65, 7.372, 8.936], [7.923, 1.244, 9.165], [8.606, 9.774, 6.152], [6.989, 9.282, 16.75], [4.463, 7.928, 12.456], [7.362, 7.409, 10.152], [7.054, 9.508, 6.595], [5.876, 8.12, 10.172], [8.021, 2.848, 9.551], [5.355, 7.134, 11.392], [3.577, 5.791, 7.527], [0.937, 1.256, 16.116], [9.646, 9.429, 8.46], [1.666, 3.479, 5.6], [8.826, 8.01, 10.435], [0.365, 2.667, 7.698], [3.327, 5.486, 14.44], [2.333, 6.848, 11.427], [6.63, 6.561, 7.33], [2.725, 1.775, 7.222], [2.504, 6.864, 6.928], [7.392, 6.573, 8.775], [2.786, 2.67, 11.729], [1.766, 1.424, 11.482], [5.647, 2.006, 11.225], [6.426, 0.661, 8.902], [5.727, 0.601, 10.343], [9.492, 4.226, 11.835], [10.016, 9.482, 6.892], [9.395, 3.806, 5.827], [9.26, 3.356, 10.466], [6.956, 6.698, 11.655], [6.599, 9.276, 19.951], [0.58, 0.2, 6.708], [0.142, 3.468, 12.768], [1.262, 1.297, 7.711], [8.175, 3.65, 8.14], [7.003, 2.709, 5.901], [6.654, 3.06, 10.431], [4.473, 9.072, 18.005], [0.353, 3.848, 6.551], [1.536, 0.612, 9.14], [5.041, 6.431, 7.619], [8.233, 4.26, 12.84], [3.737, 4.37, 6.781], [2.85, 8.262, 12.223], [5.783, 1.675, 6.21], [3.136, 2.977, 6.216], [5.836, 1.807, 12.788], [4.432, 2.27, 5.483], [2.974, 2.858, 13.323], [7.929, 3.869, 6.554], [3.007, 5.596, 10.574], [1.647, 0.032, 10.65], [6.676, 9.743, 8.167], [6.801, 7.912, 6.425], [5.627, 1.62, 7.845], [6.175, 0.134, 5.768], [2.088, 8.579, 13.582], [0.434, 5.36, 7.168], [0.163, 8.031, 6.475], [10.187, 8.518, 9.666], [0.377, 9.486, 10.768], [4.593, 5.787, 10.91], [2.83, 9.521, 11.15], [0.928, 6.899, 7.381], [2.892, 5.455, 8.958], [7.207, 5.324, 6.443], [4.183, 8.665, 16.394], [8.236, 4.97, 16.818], [4.13, 2.503, 10.878], [2.336, 4.239, 11.231], [9.877, 2.63, 19.076], [1.422, 0.091, 22.504], [10.166, 8.196, 24.514], [7.965, 3.59, 19.465], [1.006, 8.302, 15.371], [3.169, 1.508, 22.988], [10.217, 1.843, 17.105], [10.003, 1.327, 20.681], [6.671, 0.138, 24.459], [9.521, 4.85, 17.816], [10.167, 6.756, 22.991], [4.932, 1.286, 18.75], [1.482, 6.428, 18.935], [8.507, 5.305, 20.399], [4.918, 7.871, 22.7], [1.441, 9.056, 18.881], [1.498, 10.452, 20.371], [7.017, 5.923, 17.264], [4.919, 9.344, 24.089], [8.43, 5.342, 22.505], [3.168, 0.138, 24.46], [8.415, 7.868, 22.703], [0.936, 5.311, 17.138], [3.222, 1.22, 20.898], [2.748, 7.851, 16.604], [6.665, 8.197, 24.517], [4.918, 2.622, 22.697], [6.67, 5.387, 24.46], [4.919, 4.094, 24.088], [1.398, 5.044, 20.434], [8.428, 6.92, 19.15], [10.171, 5.387, 24.464], [3.169, 5.389, 24.462], [3.169, 8.198, 24.515], [8.43, 0.091, 22.505], [1.421, 5.341, 22.505], [10.171, 0.136, 24.462], [10.292, 7.858, 19.138], [10.165, 4.013, 20.644], [8.419, 2.62, 22.702], [3.144, 6.539, 20.842], [10.133, 9.3, 20.629], [8.974, 9.276, 18.401], [1.418, 7.869, 22.704], [6.632, 6.099, 20.852], [3.086, 7.86, 19.048], [3.167, 6.759, 22.989], [6.666, 6.758, 22.991], [1.419, 9.344, 24.09], [4.763, 6.612, 18.8], [1.486, 1.394, 18.991], [7.684, 0.997, 15.327], [4.923, 0.095, 22.504], [10.171, 2.947, 24.512], [8.419, 9.342, 24.09], [6.667, 2.948, 24.513], [1.422, 2.619, 22.7], [1.421, 4.093, 24.089], [8.392, 10.446, 20.272], [3.171, 2.947, 24.514], [0.163, 7.241, 16.985], [4.788, 5.304, 20.367], [6.668, 1.51, 22.989], [10.253, 6.536, 20.841], [2.94, 4.641, 17.3], [8.422, 4.093, 24.089], [4.941, 0.119, 20.391], [5.295, 7.517, 16.123], [6.553, 2.561, 18.255], [10.17, 1.506, 22.988], [4.92, 5.344, 22.503], [3.125, 3.971, 20.293], [2.442, 1.814, 16.409], [9.508, 8.768, 14.908], [0.556, 6.558, 14.324], [4.152, 9.907, 15.411], [5.065, 2.79, 16.67], [0.837, 10.122, 16.357], [4.843, 5.261, 16.268], [0.251, 1.422, 14.679], [6.691, 1.168, 20.901], [8.622, 5.344, 15.309], [6.65, 7.895, 18.233], [0.748, 4.152, 15.523], [5.341, 3.962, 19.002], [1.643, 4.79, 13.67], [10.038, 5.742, 11.758], [8.987, 2.883, 14.616], [1.078, 3.839, 18.641], [4.636, 1.461, 14.787], [3.134, 2.691, 18.376], [3.359, 9.248, 20.465], [8.832, 6.746, 13.51], [8.163, 1.198, 18.602], [8.835, 10.266, 16.405], [7.615, 3.458, 16.722]]}, "structure_after_r2SCAN": {"cell_angstrom": [10.5, 10.5, 30.0], "elements": "O O O O O Si Si O Si Si Si Si O O O O O O Si O O O Si O Si Si O Si Si O O O O O O Si O O O O Si O O O O Si Si Si O O O Si Si Si O O O O O O O Si O O O Si O O Si Si O O Hf O O O Hf Hf O O O O Hf O O Hf O O Hf O Hf O O O Hf O O O O O Hf Hf O O O O O O O Hf O O O O O O O Hf Hf Hf Hf O O O O O Hf O O Hf Hf O O Hf Hf O O Hf Hf O Hf Hf O O O O O O O O La O O O Pa O O Pa O La O La Pa O La O Pa O", "tags": "000111011101001011000011101100111010001100010100101011000010011110001111122112112121112111222211122221122222211211121122211122222212112112111221111111111111111111111111", "positions_angstrom": [[0.65, 7.372, 8.936], [7.923, 1.244, 9.165], [8.606, 9.774, 6.152], [6.917, 9.06, 16.593], [4.44, 7.899, 12.438], [7.347, 7.407, 10.148], [7.054, 9.508, 6.595], [5.86, 8.117, 10.157], [8.022, 2.836, 9.532], [5.336, 7.12, 11.364], [3.577, 5.791, 7.527], [0.827, 1.074, 15.954], [9.646, 9.429, 8.46], [1.666, 3.479, 5.6], [8.813, 7.998, 10.431], [0.365, 2.667, 7.698], [3.28, 5.426, 14.337], [2.318, 6.783, 11.42], [6.63, 6.561, 7.33], [2.725, 1.775, 7.222], [2.504, 6.864, 6.928], [7.392, 6.573, 8.775], [2.805, 2.616, 11.686], [1.8, 1.356, 11.481], [5.665, 2.003, 11.202], [6.426, 0.661, 8.902], [5.747, 0.585, 10.348], [9.523, 4.157, 11.762], [10.016, 9.482, 6.892], [9.395, 3.806, 5.827], [9.299, 3.297, 10.399], [6.933, 6.678, 11.634], [6.478, 9.018, 19.824], [0.58, 0.2, 6.708], [0.147, 3.358, 12.672], [1.262, 1.297, 7.711], [8.175, 3.65, 8.14], [7.003, 2.709, 5.901], [6.656, 3.064, 10.406], [4.423, 8.86, 17.897], [0.353, 3.848, 6.551], [1.536, 0.612, 9.14], [5.041, 6.431, 7.619], [8.231, 4.19, 12.721], [3.737, 4.37, 6.781], [2.823, 8.205, 12.186], [5.783, 1.675, 6.21], [3.136, 2.977, 6.216], [5.863, 1.817, 12.762], [4.432, 2.27, 5.483], [2.981, 2.819, 13.271], [7.929, 3.869, 6.554], [3.014, 5.556, 10.562], [1.65, -0.012, 10.629], [6.676, 9.743, 8.167], [6.801, 7.912, 6.425], [5.627, 1.62, 7.845], [6.175, 0.134, 5.768], [2.02, 8.525, 13.514], [0.434, 5.36, 7.168], [0.163, 8.031, 6.475], [10.173, 8.505, 9.661], [0.364, 9.474, 10.761], [4.597, 5.758, 10.889], [2.827, 9.449, 11.094], [0.928, 6.899, 7.381], [2.892, 5.455, 8.958], [7.207, 5.324, 6.443], [4.118, 8.481, 16.28], [8.141, 4.759, 16.694], [4.144, 2.467, 10.834], [2.352, 4.18, 11.179], [9.79, 2.392, 18.902], [1.304, -0.164, 22.305], [10.049, 7.941, 24.315], [7.839, 3.35, 19.284], [0.933, 8.167, 15.29], [3.052, 1.253, 22.788], [10.08, 1.701, 16.881], [9.871, 1.079, 20.508], [6.553, -0.117, 24.26], [9.427, 4.628, 17.699], [10.05, 6.501, 22.791], [4.824, 1.064, 18.562], [1.385, 6.2, 18.764], [8.398, 5.055, 20.203], [4.8, 7.616, 22.501], [1.335, 8.816, 18.726], [1.373, 10.218, 20.182], [6.924, 5.712, 17.147], [4.801, 9.089, 23.89], [8.312, 5.087, 22.306], [3.051, -0.116, 24.261], [8.298, 7.613, 22.504], [0.839, 5.091, 16.986], [3.112, 1.004, 20.662], [2.672, 7.696, 16.5], [6.547, 7.942, 24.318], [4.8, 2.367, 22.498], [6.552, 5.132, 24.26], [4.801, 3.839, 23.888], [1.28, 4.808, 20.252], [8.325, 6.69, 18.99], [10.054, 5.132, 24.265], [3.051, 5.134, 24.263], [3.052, 7.943, 24.316], [8.312, -0.164, 22.306], [1.303, 5.086, 22.306], [10.053, -0.119, 24.263], [10.175, 7.626, 18.969], [10.048, 3.763, 20.456], [8.301, 2.364, 22.503], [3.039, 6.307, 20.651], [10.016, 9.054, 20.457], [8.803, 9.037, 18.263], [1.3, 7.614, 22.504], [6.52, 5.848, 20.646], [2.98, 7.632, 18.893], [3.049, 6.504, 22.79], [6.548, 6.503, 22.791], [1.301, 9.089, 23.89], [4.678, 6.39, 18.617], [1.316, 1.172, 18.818], [7.602, 0.854, 15.231], [4.806, -0.16, 22.305], [10.053, 2.692, 24.312], [8.301, 9.088, 23.89], [6.549, 2.693, 24.314], [1.304, 2.364, 22.501], [1.303, 3.838, 23.89], [8.278, 10.201, 20.095], [3.053, 2.692, 24.315], [0.08, 7.036, 16.847], [4.678, 5.067, 20.179], [6.55, 1.254, 22.79], [10.152, 6.282, 20.647], [2.839, 4.418, 17.184], [8.304, 3.838, 23.89], [4.828, -0.133, 20.188], [5.214, 7.319, 16.009], [6.451, 2.326, 18.083], [10.052, 1.251, 22.788], [4.802, 5.089, 22.304], [3.009, 3.751, 20.131], [2.319, 1.629, 16.286], [9.425, 8.608, 14.825], [0.517, 6.454, 14.237], [4.086, 9.716, 15.298], [4.949, 2.584, 16.515], [0.706, 9.958, 16.282], [4.732, 5.051, 16.164], [0.169, 1.184, 14.497], [6.574, 0.938, 20.69], [8.585, 5.17, 15.216], [6.559, 7.678, 18.097], [0.708, 4.001, 15.326], [5.199, 3.696, 18.835], [1.605, 4.751, 13.541], [10.093, 5.662, 11.709], [8.949, 2.716, 14.459], [0.993, 3.594, 18.473], [4.545, 1.3, 14.663], [3.028, 2.458, 18.266], [3.241, 9.016, 20.308], [8.799, 6.635, 13.453], [8.076, 0.964, 18.396], [8.716, 10.102, 16.302], [7.496, 3.273, 16.562]]}, "run_times": ["melt and quench of 2 cells with the learned potential PET-MAD, 64 runs (168 atoms): 1,933 to 6,230 s each on 4 vCPUs (AMD EPYC, Intel Xeon).", "r²SCAN relaxation, 128 runs (168 atoms): 371 to 2,107 s each on 16 vCPUs (AMD EPYC, Intel Xeon).", "HSE06 single point, 4 runs (168 atoms): 621 to 896 s each on 16 vCPUs (AMD EPYC, Intel Xeon)."]}